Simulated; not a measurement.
{"formula": "C2H8NO2P", "space_group": "P2_1/c", "property": "electric field gradients and quadrupole couplings", "method": {"name": "r²SCAN+rVV10", "program": "dft", "known_error": "In our tests on 74 crystals, 83 quadrupole couplings of various elements lay typically 10% from the measured ones, and within 25% four times in five, though small ones can be far off."}, "notes": ["The gradients are for atoms at rest. Vzz is the tensor's principal value of largest size. A coupling is the size of eQVzz/h, for the isotope's tabulated quadrupole moment Q (Stone, IAEA, INDC(NDS)-0833, 2021). A site's number counts its element's sites in the structure's order.", "Our tests had no ²H, and no ¹⁴N in a molecule. Where water or a CH₃, NH₃ or NH₄ group turns, a measured coupling is an average, and can be far smaller.", "The remaining notes are on the crystal's structure and ground state.", "In a crystal of molecules, the gap in r²SCAN+rVV10 was typically 35 to 45% narrower than by G₀W₀ in our tests."], "caution": "Some of these results are doubtful; see the notes after them.", "values": {"sites": {"C1": {"Vzz_1e21_V_per_m2": 3.59, "asymmetry": 0.07}, "C2": {"Vzz_1e21_V_per_m2": -0.27, "asymmetry": 0.87}, "H1": {"Vzz_1e21_V_per_m2": 2.64, "asymmetry": 0.07, "isotope": "2H", "quadrupole_coupling_size_MHz": 0.183, "highest_NQR_line_MHz": 0.14}, "H2": {"Vzz_1e21_V_per_m2": 2.67, "asymmetry": 0.02, "isotope": "2H", "quadrupole_coupling_size_MHz": 0.185, "highest_NQR_line_MHz": 0.14}, "H3": {"Vzz_1e21_V_per_m2": 2.61, "asymmetry": 0.07, "isotope": "2H", "quadrupole_coupling_size_MHz": 0.181, "highest_NQR_line_MHz": 0.139}, "H4": {"Vzz_1e21_V_per_m2": 2.08, "asymmetry": 0.06, "isotope": "2H", "quadrupole_coupling_size_MHz": 0.144, "highest_NQR_line_MHz": 0.11}, "H5": {"Vzz_1e21_V_per_m2": 2.27, "asymmetry": 0.02, "isotope": "2H", "quadrupole_coupling_size_MHz": 0.157, "highest_NQR_line_MHz": 0.119}, "H6": {"Vzz_1e21_V_per_m2": 2.8, "asymmetry": 0.01, "isotope": "2H", "quadrupole_coupling_size_MHz": 0.194, "highest_NQR_line_MHz": 0.145}, "H7": {"Vzz_1e21_V_per_m2": 2.31, "asymmetry": 0.04, "isotope": "2H", "quadrupole_coupling_size_MHz": 0.16, "highest_NQR_line_MHz": 0.121}, "H8": {"Vzz_1e21_V_per_m2": 2.68, "asymmetry": 0.01, "isotope": "2H", "quadrupole_coupling_size_MHz": 0.185, "highest_NQR_line_MHz": 0.139}, "P": {"Vzz_1e21_V_per_m2": 1.46, "asymmetry": 0.85}, "O1": {"Vzz_1e21_V_per_m2": 7.59, "asymmetry": 0.1, "isotope": "17O", "quadrupole_coupling_size_MHz": 4.7, "highest_NQR_line_MHz": 1.41}, "O2": {"Vzz_1e21_V_per_m2": 7.81, "asymmetry": 0.19, "isotope": "17O", "quadrupole_coupling_size_MHz": 4.83, "highest_NQR_line_MHz": 1.44}, "N": {"Vzz_1e21_V_per_m2": 3.39, "asymmetry": 0.14, "Vzz_axis": "towards a neighbouring C", "isotope": "14N", "quadrupole_coupling_size_MHz": 1.67, "highest_NQR_line_MHz": 1.31}}}, "structure": {"cell": {"a": 5.848, "b": 6.115, "c": 13.043, "beta": 99.69}, "sites": [["C", "4e", 0.1391, 0.2296, 0.1431], ["C", "4e", 0.2828, 0.719, 0.9942], ["H", "4e", 0.1423, 0.0918, 0.6475], ["H", "4e", 0.1808, 0.7538, 0.0553], ["H", "4e", 0.2176, 0.1789, 0.0766], ["H", "4e", 0.2337, 0.2302, 0.3045], ["H", "4e", 0.2527, 0.5235, 0.7511], ["H", "4e", 0.2787, 0.5434, 0.9785], ["H", "4e", 0.4526, 0.1663, 0.2377], ["H", "4e", 0.4622, 0.7291, 0.5199], ["P", "4e", 0.1615, 0.6337, 0.3787], ["O", "4e", 0.1667, 0.1097, 0.8988], ["O", "4e", 0.2707, 0.7061, 0.2862], ["N", "4e", 0.2768, 0.1439, 0.2406]], "relaxed_in": "r²SCAN+rVV10", "starting_structure": "a calculated one from the Materials Project"}, "ground_state": {"method": "r²SCAN+rVV10", "program": "dft", "energy_above_hull_meV_per_atom": 57, "magnetic_order": "none"}, "notes_on_the_results": {"notes": ["Among the atoms of N, Vzz lies along 2 different directions.", "By Löwdin's projections, N's p orbital along the axis of Vzz holds 1.25 electrons, and the two across it 1.43 each on average. These counts move charge from anions to cations, so they compare only between sites with like neighbours, and to about 0.03 electron. In our tests an imbalance of under 0.2 electron followed the gradient poorly.", "Where the asymmetry is near 1, Vzz's sign and axis say little."]}, "run_times": {"this_property": ["r²SCAN+rVV10 single point with electric field gradients (56 atoms, 96 k-points): 16 s on 16 vCPUs (AMD EPYC).", "r²SCAN+rVV10 single point (56 atoms, 96 k-points): 27 s on 16 vCPUs (AMD EPYC).", "Together these used 11 vCPU-minutes."]}}